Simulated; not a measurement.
{"formula": "AgTaO3", "space_group": "Pnma", "property": "band gap", "method": {"name": "HSE06, without phonons or spin–orbit coupling, but for the values that name the coupling", "program": "dft", "known_error": "In our tests on 25 oxides of early transition metals to which it gave 2 to 4 eV, HSE06 missed the measured gap, mostly an edge of absorption, by 0.4 eV on average, and was usually too wide."}, "notes": ["The change that spin–orbit coupling makes to the gap is from HSE06 made self-consistent with it."], "structure": {"cell": {"a": 5.585, "b": 7.851, "c": 5.525}, "sites": [["Ag", "4c", 0.0078, 0.25, 0.4983], ["Ta", "4a", 0, 0, 0], ["O", "4c", 0.4925, 0.25, 0.5585], ["O", "8d", 0.2233, 0.5295, 0.7226]], "relaxed_in": "r²SCAN", "starting_structure": "a calculated one from the Open Quantum Materials Database"}, "values": {"band_gap_eV": 3.38, "gap_type": "direct", "valence_top_at": "Γ", "conduction_bottom_at": "Γ", "least_direct_gap_eV": 3.38, "band_gap_with_spin_orbit_eV": 3.34, "least_direct_gap_with_spin_orbit_eV": 3.34}, "ground_state": {"method": "r²SCAN", "program": "dft", "energy_above_hull_meV_per_atom": 0, "band_gap_eV": 2.32, "band_gap_with_spin_orbit_eV": 2.22, "magnetic_order": "none"}, "run_times": {"this_property": ["HSE06 single point with band energies, 2 runs (20 atoms): 14 s (3×3×3 k-mesh, bands at 1 k-point) and 22 s (32 k-points, bands at 2 k-points) on 16 vCPUs (AMD EPYC).", "HSE06+SOC single point with band energies (20 atoms, 3×3×3 k-mesh, bands at 1 k-point): 2.9 min on 32 vCPUs (Intel Xeon).", "Together these used 1.7 vCPU-hours."]}}